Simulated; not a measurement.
{"formula": "NaAl11O17", "space_group": "P6_3/mmc", "property": "the elastic constants, and the bulk, shear and Young's moduli", "method": {"name": "small strains, starting from the crystal as relaxed in r²SCAN+rVV10", "program": "our DFT code", "run_in": "r²SCAN+rVV10", "as_run": ["Our DFT code strained the relaxed crystal, in r²SCAN+rVV10."], "in_general": "The cell is strained slightly along each independent direction, its atoms are relaxed, and the elastic constants are read from the stresses, in the ground state's own method and magnetic order. The moduli are Hill's means for a dense polycrystal at 0 K. They say how a perfect crystal gives at first, and nothing of when it yields or breaks. Our DFT code, VASP or ABINIT gives the forces and stresses, and our own scripts fit the constants to them. Outside our DFT code they also relax the atoms, and they correct VASP's stress for its cutoff.", "caveats": ["Real β-alumina has extra Na and O, disordered in its conducting planes. This is the ideal NaAl₁₁O₁₇."]}, "notes": ["Our DFT code strained the relaxed crystal, in r²SCAN+rVV10."], "caution": "Some of these results are doubtful; see the notes after them.", "structure": {"cell": {"a": 5.587, "c": 22.535}, "sites": [["Na", "2c", "1/3", "2/3", 0.25], ["Al", "2a", 0, 0, 0], ["Al", "4f", "1/3", "2/3", 0.5249], ["Al", "4f", "1/3", "2/3", 0.6754], ["Al", "12k", 0.1674, 0.3348, 0.1068], ["O", "2d", "1/3", "2/3", 0.75], ["O", "4e", 0, 0, 0.1417], ["O", "4f", "1/3", "2/3", 0.0553], ["O", "12k", 0.1571, 0.3142, 0.5499], ["O", "12k", 0.4967, 0.9934, 0.146]], "relaxed_in": "r²SCAN+rVV10", "starting_structure": "a calculated one from the Materials Project"}, "values": {"bulk_modulus_in_GPa": null, "shear_modulus_in_GPa": null, "Young's_modulus_in_GPa": null}, "notes_on_the_results": {"notes": ["Stiffness: a strain of about 1% moves atoms by up to 0.45 Å, too far for the stresses to be taken as linear in it, so there are no reliable elastic constants. The crystal is very soft along that motion, or unstable. Atoms of the site Na move furthest, one of them roughly along [1−10], under the strain ε₁ = +0.2%, ε₂ = +0.8%, ε₄ = +0.7%, ε₅ = −1.3%, ε₆ = +0.9% (x along a and y in the plane of a and b).", "A linear fit to the stresses all the same gives, in GPa, C₁₁ = 346, C₁₂ = 134, C₁₃ = 71.4, C₃₃ = 276, C₄₄ = 41.5 (atoms relaxed under strains of about 1%, x along a and y in the plane of a and b). Hill's mean of those gives a bulk modulus of 166 GPa and a shear modulus of 75.2 GPa. These numbers may be far off, and don't count as results."]}, "run_times": {"this_calculation": ["Our DFT code, r²SCAN+rVV10 relaxation in a fixed cell for the elastic constants, 4 runs (58 atoms, 54 k-points): from 29 s (4 steps) to 90 s (10 steps) on 16 vCPUs, summing to 3.2 min."]}}